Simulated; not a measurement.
{"material": "amorphous La₀.₉B₀.₁O₁.₅ on GaN", "family": "amorphous insulators on GaN and silicon carbide", "design": {"channel": "GaN", "host": "La", "guest": "B", "share": 0.1, "nitrogen": 0}, "what": "one periodic stack of amorphous La₀.₉B₀.₁O₁.₅ and GaN(0001), with two interfaces", "formula": "Ga120La36B4H18N120O69", "method": "Quenched from the melt with the learned potential PET-MAD, and partly relaxed in r²SCAN with the channel's inner planes held. The barriers use this stack's line-up, HSE06 edges for the channel, and dielectric-dependent PBE0 edges for the vibrating glass. The channel is two mirrored halves, whose backs are capped with hydrogen and face each other across a gap.", "check_against_measurements": {"summary": "Barriers for holes were compared with 18 photoemission values from three groups, mostly of simple oxides on GaN. A change of insulator within one group's values was 0.63 eV off, against 1.03 eV for predicting no change, but among the metal oxides alone it was hardly better than predicting no change. Barriers for electrons failed the same check (1.6 eV off, no better than no change), and oxynitrides, the interface's own dipole and the other properties are unchecked.", "properties": {"barrier for holes": {"bar": "missed, with an error in a change of 0.63 eV, where 0.5 was allowed and predicting no change gives 1.03", "least_change_taken_as_resolved": "0.65 eV"}}, "failed": {"barrier for electrons": "an error in a change of 1.63 eV, against a bar of 0.50 and 1.60 for predicting no change"}}, "known_limit": "Against 12 measured cases on GaN and SiC, ten of this method's conduction edges were within about 0.8 eV, as often high as low. MgO's was about 3 eV too low, and that of an oxide of Al and Ti 1.5 eV too high. So a change in the barrier for electrons between insulators was no better than predicting none.", "caveats": ["By our own rule, a cell is partly crystallised if its cations' strongest Bragg peak is over half a perfect crystal's. Glassy ones have 0.15 to 0.4 of it, and some lie between.", "The hybrid's gaps of these glasses can miss those of real films by about 2 eV either way. Silica's is 9.9 eV against a measured 8.9 (Afanas'ev and Stesmans, 2000), and MgO's barriers on GaN are 2.3 eV for holes and 0.1 for electrons, against a measured 1.2 and 2.8 (Supardan and colleagues, 2019)."], "against_photoemission": "This very pair wasn't compared. In the check's La₂O₃ on GaN, the barrier for holes is 0.97 eV below one group's measured value. This design may miss by another amount.", "quench_ps": 13.8, "partly_crystallised": false, "strongest_bragg_peak_of_the_cations": 0.178, "barriers_ev": {"electrons": 1.501, "holes": 0.485}, "r2scan_gap_at_one_k_point_ev": 2.295, "largest_force_left_ev_angstrom": 0.079, "structure_from_learned_potential": {"lattice_angstrom": [[9.567, 5.524, 0.0], [-9.567, 5.524, 0.0], [0.0, 0.0, 48.638]], "sites_fractional": [["Ga", 0.0062, 0.5039, 0.5798], ["Ga", 0.1653, 0.8351, 0.5754], ["Ga", 0.9984, 0.9919, 0.5771], ["Ga", 0.1675, 0.3356, 0.5802], ["Ga", 0.3355, 0.6644, 0.5667], ["Ga", 0.3345, 0.1688, 0.5696], ["Ga", 0.5017, 0.5035, 0.5799], ["Ga", 0.6718, 0.8426, 0.5751], ["Ga", 0.4935, 0.9928, 0.576], ["Ga", 0.6727, 0.327, 0.5765], ["Ga", 0.8271, 0.6615, 0.5779], ["Ga", 0.842, 0.1707, 0.5774], ["N", 0.1692, 0.6686, 0.5629], ["N", 0.3322, 0.0012, 0.5622], ["N", 0.1654, 0.1666, 0.5645], ["N", 0.3345, 0.4956, 0.5639], ["N", 0.5007, 0.8328, 0.5614], ["N", 0.5049, 0.3368, 0.5649], ["N", 0.6641, 0.6681, 0.5641], ["N", 0.8414, 0.0053, 0.5628], ["N", 0.6663, 0.1574, 0.5635], ["N", 0.8369, 0.4988, 0.5647], ["N", 0.9952, 0.8261, 0.563], ["N", 0.0065, 0.3401, 0.5643], ["Ga", 0.1637, 0.666, 0.5224], ["Ga", 0.3333, 0.9988, 0.5221], ["Ga", 0.1639, 0.1664, 0.5233], ["Ga", 0.3333, 0.4959, 0.5229], ["Ga", 0.5025, 0.8355, 0.5216], ["Ga", 0.503, 0.336, 0.5232], ["Ga", 0.6667, 0.6668, 0.524], ["Ga", 0.8348, 0.0015, 0.5232], ["Ga", 0.6675, 0.1655, 0.5236], ["Ga", 0.8348, 0.5006, 0.5242], ["Ga", 0.9982, 0.8322, 0.5233], ["Ga", 0.0009, 0.3347, 0.5243], ["N", 0.0, 0.5, 0.5103], ["N", 0.1667, 0.8333, 0.5103], ["N", 0.0, 0.0, 0.5103], ["N", 0.1667, 0.3333, 0.5103], ["N", 0.3333, 0.6667, 0.5103], ["N", 0.3333, 0.1667, 0.5103], ["N", 0.5, 0.5, 0.5103], ["N", 0.6667, 0.8333, 0.5103], ["N", 0.5, 0.0, 0.5103], ["N", 0.6667, 0.3333, 0.5103], ["N", 0.8333, 0.6667, 0.5103], ["N", 0.8333, 0.1667, 0.5103], ["Ga", 0.0, 0.5, 0.4701], ["Ga", 0.1667, 0.8333, 0.4701], ["Ga", 0.0, 0.0, 0.4701], ["Ga", 0.1667, 0.3333, 0.4701], ["Ga", 0.3333, 0.6667, 0.4701], ["Ga", 0.3333, 0.1667, 0.4701], ["Ga", 0.5, 0.5, 0.4701], ["Ga", 0.6667, 0.8333, 0.4701], ["Ga", 0.5, 0.0, 0.4701], ["Ga", 0.6667, 0.3333, 0.4701], ["Ga", 0.8333, 0.6667, 0.4701], ["Ga", 0.8333, 0.1667, 0.4701], ["N", 0.1667, 0.6667, 0.4569], ["N", 0.3333, 1.0, 0.4569], ["N", 0.1667, 0.1667, 0.4569], ["N", 0.3333, 0.5, 0.4569], ["N", 0.5, 0.8333, 0.4569], ["N", 0.5, 0.3333, 0.4569], ["N", 0.6667, 0.6667, 0.4569], ["N", 0.8333, 1.0, 0.4569], ["N", 0.6667, 0.1667, 0.4569], ["N", 0.8333, 0.5, 0.4569], ["N", 0.0, 0.8333, 0.4569], ["N", 1.0, 0.3333, 0.4569], ["Ga", 0.1667, 0.6667, 0.4167], ["Ga", 0.3333, 1.0, 0.4167], ["Ga", 0.1667, 0.1667, 0.4167], ["Ga", 0.3333, 0.5, 0.4167], ["Ga", 0.5, 0.8333, 0.4167], ["Ga", 0.5, 0.3333, 0.4167], ["Ga", 0.6667, 0.6667, 0.4167], ["Ga", 0.8333, 1.0, 0.4167], ["Ga", 0.6667, 0.1667, 0.4167], ["Ga", 0.8333, 0.5, 0.4167], ["Ga", 0.0, 0.8333, 0.4167], ["Ga", 1.0, 0.3333, 0.4167], ["N", 0.0, 0.5, 0.4035], ["N", 0.1667, 0.8333, 0.4035], ["N", 0.0, 0.0, 0.4035], ["N", 0.1667, 0.3333, 0.4035], ["N", 0.3333, 0.6667, 0.4035], ["N", 0.3333, 0.1667, 0.4035], ["N", 0.5, 0.5, 0.4035], ["N", 0.6667, 0.8333, 0.4035], ["N", 0.5, 0.0, 0.4035], ["N", 0.6667, 0.3333, 0.4035], ["N", 0.8333, 0.6667, 0.4035], ["N", 0.8333, 0.1667, 0.4035], ["Ga", 0.0, 0.5, 0.3633], ["Ga", 0.1667, 0.8333, 0.3633], ["Ga", 0.0, 0.0, 0.3633], ["Ga", 0.1667, 0.3333, 0.3633], ["Ga", 0.3333, 0.6667, 0.3633], ["Ga", 0.3333, 0.1667, 0.3633], ["Ga", 0.5, 0.5, 0.3633], ["Ga", 0.6667, 0.8333, 0.3633], ["Ga", 0.5, 0.0, 0.3633], ["Ga", 0.6667, 0.3333, 0.3633], ["Ga", 0.8333, 0.6667, 0.3633], ["Ga", 0.8333, 0.1667, 0.3633], ["N", 0.1667, 0.6667, 0.3501], ["N", 0.3333, 1.0, 0.3501], ["N", 0.1667, 0.1667, 0.3501], ["N", 0.3333, 0.5, 0.3501], ["N", 0.5, 0.8333, 0.3501], ["N", 0.5, 0.3333, 0.3501], ["N", 0.6667, 0.6667, 0.3501], ["N", 0.8333, 1.0, 0.3501], ["N", 0.6667, 0.1667, 0.3501], ["N", 0.8333, 0.5, 0.3501], ["N", 0.0, 0.8333, 0.3501], ["N", 1.0, 0.3333, 0.3501], ["H", 0.3333, 1.0, 0.3291], ["H", 0.1667, 0.1667, 0.3291], ["H", 0.3333, 0.5, 0.3291], ["H", 0.5, 0.8333, 0.3291], ["H", 0.6667, 0.6667, 0.3291], ["H", 0.6667, 0.1667, 0.3291], ["H", 0.8333, 0.5, 0.3291], ["H", 0.0, 0.8333, 0.3291], ["H", 1.0, 0.3333, 0.3291], ["Ga", 0.9956, 0.4976, 0.9981], ["Ga", 0.1676, 0.8365, 0.0114], ["Ga", 0.0048, 0.0067, 0.0004], ["Ga", 0.1728, 0.3352, 0.9994], ["Ga", 0.3378, 0.6688, 0.9982], ["Ga", 0.3369, 0.1687, 0.0035], ["Ga", 0.5058, 0.5003, 0.9988], ["Ga", 0.6696, 0.8365, 0.9973], ["Ga", 0.5004, 0.9987, 0.0029], ["Ga", 0.6599, 0.323, 0.0032], ["Ga", 0.8398, 0.6742, 0.9997], ["Ga", 0.8345, 0.1669, 0.9983], ["N", 0.1657, 0.6654, 0.0124], ["N", 0.3359, 0.0012, 0.0162], ["N", 0.1709, 0.1701, 0.0143], ["N", 0.3387, 0.5039, 0.0122], ["N", 0.5021, 0.8322, 0.0129], ["N", 0.501, 0.3361, 0.0151], ["N", 0.6713, 0.6714, 0.0121], ["N", 0.8346, 0.0013, 0.0124], ["N", 0.6696, 0.1625, 0.0149], ["N", 0.8303, 0.4988, 0.012], ["N", 0.0009, 0.8377, 0.0149], ["N", 0.0027, 0.3356, 0.0118], ["Ga", 0.1668, 0.6626, 0.0541], ["Ga", 0.3364, 0.0028, 0.056], ["Ga", 0.1666, 0.1673, 0.0539], ["Ga", 0.3344, 0.5001, 0.0526], ["Ga", 0.5009, 0.8324, 0.0531], ["Ga", 0.5005, 0.3351, 0.0544], ["Ga", 0.6667, 0.6676, 0.0525], ["Ga", 0.8323, 1.0, 0.0527], ["Ga", 0.6683, 0.1663, 0.0543], ["Ga", 0.8333, 0.5002, 0.053], ["Ga", 0.9967, 0.8338, 0.0551], ["Ga", 0.0, 0.3328, 0.0525], ["N", 0.0, 0.5, 0.0666], ["N", 0.1667, 0.8333, 0.0666], ["N", 0.0, 0.0, 0.0666], ["N", 0.1667, 0.3333, 0.0666], ["N", 0.3333, 0.6667, 0.0666], ["N", 0.3333, 0.1667, 0.0666], ["N", 0.5, 0.5, 0.0666], ["N", 0.6667, 0.8333, 0.0666], ["N", 0.5, 0.0, 0.0666], ["N", 0.6667, 0.3333, 0.0666], ["N", 0.8333, 0.6667, 0.0666], ["N", 0.8333, 0.1667, 0.0666], ["Ga", 0.0, 0.5, 0.1068], ["Ga", 0.1667, 0.8333, 0.1068], ["Ga", 0.0, 0.0, 0.1068], ["Ga", 0.1667, 0.3333, 0.1068], ["Ga", 0.3333, 0.6667, 0.1068], ["Ga", 0.3333, 0.1667, 0.1068], ["Ga", 0.5, 0.5, 0.1068], ["Ga", 0.6667, 0.8333, 0.1068], ["Ga", 0.5, 0.0, 0.1068], ["Ga", 0.6667, 0.3333, 0.1068], ["Ga", 0.8333, 0.6667, 0.1068], ["Ga", 0.8333, 0.1667, 0.1068], ["N", 0.1667, 0.6667, 0.12], ["N", 0.3333, 1.0, 0.12], ["N", 0.1667, 0.1667, 0.12], ["N", 0.3333, 0.5, 0.12], ["N", 0.5, 0.8333, 0.12], ["N", 0.5, 0.3333, 0.12], ["N", 0.6667, 0.6667, 0.12], ["N", 0.8333, 1.0, 0.12], ["N", 0.6667, 0.1667, 0.12], ["N", 0.8333, 0.5, 0.12], ["N", 0.0, 0.8333, 0.12], ["N", 1.0, 0.3333, 0.12], ["Ga", 0.1667, 0.6667, 0.1602], ["Ga", 0.3333, 1.0, 0.1602], ["Ga", 0.1667, 0.1667, 0.1602], ["Ga", 0.3333, 0.5, 0.1602], ["Ga", 0.5, 0.8333, 0.1602], ["Ga", 0.5, 0.3333, 0.1602], ["Ga", 0.6667, 0.6667, 0.1602], ["Ga", 0.8333, 1.0, 0.1602], ["Ga", 0.6667, 0.1667, 0.1602], ["Ga", 0.8333, 0.5, 0.1602], ["Ga", 0.0, 0.8333, 0.1602], ["Ga", 1.0, 0.3333, 0.1602], ["N", 0.0, 0.5, 0.1734], ["N", 0.1667, 0.8333, 0.1734], ["N", 0.0, 0.0, 0.1734], ["N", 0.1667, 0.3333, 0.1734], ["N", 0.3333, 0.6667, 0.1734], ["N", 0.3333, 0.1667, 0.1734], ["N", 0.5, 0.5, 0.1734], ["N", 0.6667, 0.8333, 0.1734], ["N", 0.5, 0.0, 0.1734], ["N", 0.6667, 0.3333, 0.1734], ["N", 0.8333, 0.6667, 0.1734], ["N", 0.8333, 0.1667, 0.1734], ["Ga", 0.0, 0.5, 0.2136], ["Ga", 0.1667, 0.8333, 0.2136], ["Ga", 0.0, 0.0, 0.2136], ["Ga", 0.1667, 0.3333, 0.2136], ["Ga", 0.3333, 0.6667, 0.2136], ["Ga", 0.3333, 0.1667, 0.2136], ["Ga", 0.5, 0.5, 0.2136], ["Ga", 0.6667, 0.8333, 0.2136], ["Ga", 0.5, 0.0, 0.2136], ["Ga", 0.6667, 0.3333, 0.2136], ["Ga", 0.8333, 0.6667, 0.2136], ["Ga", 0.8333, 0.1667, 0.2136], ["N", 0.1667, 0.6667, 0.2268], ["N", 0.3333, 1.0, 0.2268], ["N", 0.1667, 0.1667, 0.2268], ["N", 0.3333, 0.5, 0.2268], ["N", 0.5, 0.8333, 0.2268], ["N", 0.5, 0.3333, 0.2268], ["N", 0.6667, 0.6667, 0.2268], ["N", 0.8333, 1.0, 0.2268], ["N", 0.6667, 0.1667, 0.2268], ["N", 0.8333, 0.5, 0.2268], ["N", 0.0, 0.8333, 0.2268], ["N", 1.0, 0.3333, 0.2268], ["H", 0.3333, 1.0, 0.2477], ["H", 0.1667, 0.1667, 0.2477], ["H", 0.3333, 0.5, 0.2477], ["H", 0.5, 0.8333, 0.2477], ["H", 0.6667, 0.6667, 0.2477], ["H", 0.6667, 0.1667, 0.2477], ["H", 0.8333, 0.5, 0.2477], ["H", 0.0, 0.8333, 0.2477], ["H", 1.0, 0.3333, 0.2477], ["O", 0.1604, 0.3588, 0.8429], ["La", 0.8264, 0.4621, 0.7662], ["La", 0.4716, 0.6286, 0.9308], ["La", 0.6397, 0.0196, 0.9329], ["La", 0.6499, 0.0828, 0.6364], ["B", 0.8035, 0.8786, 0.7492], ["O", 0.9364, 0.532, 0.8597], ["La", 0.3293, 0.4293, 0.6857], ["O", 0.1767, 0.7129, 0.9028], ["O", 0.5484, 0.0852, 0.8599], ["O", 0.9922, 0.1227, 0.9129], ["La", 0.0247, 0.1464, 0.6407], ["La", 0.7294, 0.4877, 0.9423], ["O", 0.3655, 0.1527, 0.9667], ["O", 0.756, 0.8882, 0.7747], ["O", 0.6751, 0.2957, 0.6131], ["O", 0.2587, 0.9361, 0.8303], ["O", 0.2607, 0.1383, 0.8847], ["O", 0.1781, 0.333, 0.6173], ["O", 0.5783, 0.8483, 0.9002], ["La", 0.4463, 0.3661, 0.7574], ["O", 0.4161, 0.2915, 0.8023], ["O", 0.2825, 0.693, 0.7541], ["O", 0.1815, 0.5284, 0.6771], ["O", 0.1852, 0.3285, 0.962], ["O", 0.8694, 0.1945, 0.6147], ["O", 0.8545, 0.1705, 0.6707], ["O", 0.1866, 0.2273, 0.7589], ["O", 0.1508, 0.1987, 0.683], ["O", 0.0518, 0.5404, 0.6168], ["La", 0.5085, 0.1175, 0.7106], ["O", 0.6031, 0.9659, 0.7314], ["O", 0.9943, 0.5129, 0.9598], ["B", 0.489, 0.1502, 0.957], ["O", 0.027, 0.0146, 0.9638], ["O", 0.6823, 0.5361, 0.752], ["B", 0.8817, 0.4347, 0.8808], ["O", 0.9431, 0.3534, 0.885], ["O", 0.2603, 0.4699, 0.9072], ["O", 0.6043, 0.683, 0.8449], ["O", 0.5002, 0.5098, 0.6175], ["O", 0.333, 0.6869, 0.9606], ["O", 0.2729, 0.9465, 0.7185], ["La", 0.6448, 0.7268, 0.6409], ["La", 0.1639, 0.433, 0.762], ["La", 0.2153, 0.161, 0.9343], ["O", 0.5337, 0.501, 0.9615], ["O", 0.933, 0.8593, 0.8803], ["La", 0.9907, 0.7805, 0.6423], ["O", 0.8812, 0.6986, 0.9623], ["O", 0.5041, 0.9481, 0.7985], ["O", 0.6209, 0.2734, 0.9665], ["O", 0.3654, 0.5087, 0.7293], ["O", 0.846, 0.5385, 0.6669], ["O", 0.3953, 0.2529, 0.7156], ["La", 0.7734, 0.6229, 0.7062], ["O", 0.0946, 0.0137, 0.8306], ["O", 0.4959, 0.151, 0.9274], ["La", 0.5121, 0.2355, 0.8844], ["O", 0.1743, 0.7812, 0.667], ["La", 0.2568, 0.7612, 0.7994], ["La", 0.8789, 0.8722, 0.9299], ["O", 0.1241, 0.9142, 0.9246], ["La", 0.038, 0.1313, 0.8661], ["La", 0.7513, 0.6257, 0.8669], ["La", 0.1636, 0.7514, 0.9466], ["La", 0.961, 0.4142, 0.6557], ["La", 0.0258, 0.3394, 0.9343], ["O", 0.9475, 0.2448, 0.779], ["O", 0.5704, 0.8678, 0.6665], ["La", 0.1823, 0.7105, 0.7111], ["O", 0.5733, 0.5443, 0.6781], ["O", 0.56, 0.4027, 0.853], ["La", 0.4961, 0.1527, 0.8177], ["O", 0.8294, 0.1718, 0.9603], ["O", 0.1344, 0.9205, 0.7892], ["La", 0.9325, 0.3331, 0.8256], ["O", 0.7275, 0.2844, 0.8043], ["O", 0.7965, 0.6453, 0.6154], ["O", 0.997, 0.9666, 0.6143], ["O", 0.6872, 0.6287, 0.9122], ["La", 0.5036, 0.7222, 0.7544], ["O", 0.057, 0.5297, 0.7946], ["O", 0.4787, 0.0136, 0.9656], ["La", 0.1918, 0.5567, 0.8728], ["La", 0.6998, 0.0915, 0.772], ["La", 0.756, 0.9702, 0.6964], ["La", 0.1632, 0.0766, 0.7195], ["La", 0.6238, 0.4094, 0.6442], ["O", 0.6432, 0.2466, 0.7489], ["La", 0.2857, 0.7424, 0.6342], ["O", 0.1669, 0.8313, 0.6123], ["O", 0.7709, 0.4202, 0.8965], ["O", 0.3481, 0.7102, 0.8406], ["La", 0.4085, 0.4648, 0.8299], ["O", 0.7164, 0.7824, 0.73], ["O", 0.4479, 0.9479, 0.6121], ["B", 0.1615, 0.9574, 0.8161], ["O", 0.871, 0.0962, 0.8321], ["O", 0.592, 0.2117, 0.6688], ["O", 0.6681, 0.8858, 0.611], ["O", 0.9329, 0.9789, 0.7407], ["La", 0.0071, 0.0689, 0.7894], ["O", 0.9562, 0.5838, 0.7278], ["O", 0.8442, 0.832, 0.674], ["La", 0.1537, 0.8918, 0.8786], ["O", 0.3804, 0.5321, 0.7856], ["O", 0.6654, 0.8456, 0.9588], ["La", 0.5791, 0.8764, 0.8513]]}, "structure_after_r2scan": {"lattice_angstrom": [[9.567, 5.524, 0.0], [-9.567, 5.524, 0.0], [0.0, 0.0, 48.638]], "sites_fractional": [["Ga", 0.0035, 0.5022, 0.5802], ["Ga", 0.1631, 0.8334, 0.5768], ["Ga", 0.9986, 0.9923, 0.5771], ["Ga", 0.1639, 0.3327, 0.5805], ["Ga", 0.3346, 0.6664, 0.5683], ["Ga", 0.3334, 0.1687, 0.57], ["Ga", 0.4989, 0.5035, 0.5789], ["Ga", 0.6737, 0.8454, 0.5758], ["Ga", 0.4895, 0.9885, 0.5752], ["Ga", 0.6668, 0.3262, 0.5765], ["Ga", 0.8237, 0.6601, 0.5779], ["Ga", 0.8378, 0.172, 0.5774], ["N", 0.1673, 0.668, 0.5633], ["N", 0.3289, 0.9999, 0.5624], ["N", 0.1647, 0.1661, 0.5641], ["N", 0.3301, 0.4956, 0.564], ["N", 0.5019, 0.8313, 0.5611], ["N", 0.5018, 0.3373, 0.564], ["N", 0.6628, 0.6696, 0.5638], ["N", 0.842, 0.0081, 0.5629], ["N", 0.6621, 0.1567, 0.5634], ["N", 0.8337, 0.4968, 0.5649], ["N", 0.9936, 0.825, 0.5632], ["N", 0.004, 0.3393, 0.5642], ["Ga", 0.1638, 0.666, 0.523], ["Ga", 0.3326, 0.9987, 0.5225], ["Ga", 0.1639, 0.1665, 0.5235], ["Ga", 0.3326, 0.4965, 0.5234], ["Ga", 0.5024, 0.8345, 0.5218], ["Ga", 0.5024, 0.3359, 0.5232], ["Ga", 0.6666, 0.6674, 0.5241], ["Ga", 0.835, 0.002, 0.5235], ["Ga", 0.6671, 0.1655, 0.5237], ["Ga", 0.8345, 0.5004, 0.5245], ["Ga", 0.9981, 0.832, 0.5237], ["Ga", 0.0008, 0.3347, 0.5246], ["N", 0.0, 0.5, 0.5103], ["N", 0.1667, 0.8333, 0.5103], ["N", 0.0, 0.0, 0.5103], ["N", 0.1667, 0.3333, 0.5103], ["N", 0.3333, 0.6667, 0.5103], ["N", 0.3333, 0.1667, 0.5103], ["N", 0.5, 0.5, 0.5103], ["N", 0.6667, 0.8333, 0.5103], ["N", 0.5, 0.0, 0.5103], ["N", 0.6667, 0.3333, 0.5103], ["N", 0.8333, 0.6667, 0.5103], ["N", 0.8333, 0.1667, 0.5103], ["Ga", 0.0, 0.5, 0.4701], ["Ga", 0.1667, 0.8333, 0.4701], ["Ga", 0.0, 0.0, 0.4701], ["Ga", 0.1667, 0.3333, 0.4701], ["Ga", 0.3333, 0.6667, 0.4701], ["Ga", 0.3333, 0.1667, 0.4701], ["Ga", 0.5, 0.5, 0.4701], ["Ga", 0.6667, 0.8333, 0.4701], ["Ga", 0.5, 0.0, 0.4701], ["Ga", 0.6667, 0.3333, 0.4701], ["Ga", 0.8333, 0.6667, 0.4701], ["Ga", 0.8333, 0.1667, 0.4701], ["N", 0.1667, 0.6667, 0.4569], ["N", 0.3333, 1.0, 0.4569], ["N", 0.1667, 0.1667, 0.4569], ["N", 0.3333, 0.5, 0.4569], ["N", 0.5, 0.8333, 0.4569], ["N", 0.5, 0.3333, 0.4569], ["N", 0.6667, 0.6667, 0.4569], ["N", 0.8333, 1.0, 0.4569], ["N", 0.6667, 0.1667, 0.4569], ["N", 0.8333, 0.5, 0.4569], ["N", 0.0, 0.8333, 0.4569], ["N", 1.0, 0.3333, 0.4569], ["Ga", 0.1667, 0.6667, 0.4167], ["Ga", 0.3333, 1.0, 0.4167], ["Ga", 0.1667, 0.1667, 0.4167], ["Ga", 0.3333, 0.5, 0.4167], ["Ga", 0.5, 0.8333, 0.4167], ["Ga", 0.5, 0.3333, 0.4167], ["Ga", 0.6667, 0.6667, 0.4167], ["Ga", 0.8333, 1.0, 0.4167], ["Ga", 0.6667, 0.1667, 0.4167], ["Ga", 0.8333, 0.5, 0.4167], ["Ga", 0.0, 0.8333, 0.4167], ["Ga", 1.0, 0.3333, 0.4167], ["N", 0.0, 0.5, 0.4035], ["N", 0.1667, 0.8333, 0.4035], ["N", 0.0, 0.0, 0.4035], ["N", 0.1667, 0.3333, 0.4035], ["N", 0.3333, 0.6667, 0.4035], ["N", 0.3333, 0.1667, 0.4035], ["N", 0.5, 0.5, 0.4035], ["N", 0.6667, 0.8333, 0.4035], ["N", 0.5, 0.0, 0.4035], ["N", 0.6667, 0.3333, 0.4035], ["N", 0.8333, 0.6667, 0.4035], ["N", 0.8333, 0.1667, 0.4035], ["Ga", 0.0, 0.5, 0.3633], ["Ga", 0.1667, 0.8333, 0.3633], ["Ga", 0.0, 0.0, 0.3633], ["Ga", 0.1667, 0.3333, 0.3633], ["Ga", 0.3333, 0.6667, 0.3633], ["Ga", 0.3333, 0.1667, 0.3633], ["Ga", 0.5, 0.5, 0.3633], ["Ga", 0.6667, 0.8333, 0.3633], ["Ga", 0.5, 0.0, 0.3633], ["Ga", 0.6667, 0.3333, 0.3633], ["Ga", 0.8333, 0.6667, 0.3633], ["Ga", 0.8333, 0.1667, 0.3633], ["N", 0.1667, 0.6667, 0.3501], ["N", 0.3333, 1.0, 0.3501], ["N", 0.1667, 0.1667, 0.3501], ["N", 0.3333, 0.5, 0.3501], ["N", 0.5, 0.8333, 0.3501], ["N", 0.5, 0.3333, 0.3501], ["N", 0.6667, 0.6667, 0.3501], ["N", 0.8333, 1.0, 0.3501], ["N", 0.6667, 0.1667, 0.3501], ["N", 0.8333, 0.5, 0.3501], ["N", 0.0, 0.8333, 0.3501], ["N", 1.0, 0.3333, 0.3501], ["H", 0.3333, 1.0, 0.3291], ["H", 0.1667, 0.1667, 0.3291], ["H", 0.3333, 0.5, 0.3291], ["H", 0.5, 0.8333, 0.3291], ["H", 0.6667, 0.6667, 0.3291], ["H", 0.6667, 0.1667, 0.3291], ["H", 0.8333, 0.5, 0.3291], ["H", 0.0, 0.8333, 0.3291], ["H", 1.0, 0.3333, 0.3291], ["Ga", 0.9919, 0.4948, 0.9985], ["Ga", 0.1663, 0.8362, 0.0108], ["Ga", 0.0011, 0.0048, 0.0003], ["Ga", 0.1698, 0.3338, 0.9991], ["Ga", 0.3339, 0.668, 0.9981], ["Ga", 0.335, 0.1683, 0.0028], ["Ga", 0.5018, 0.4998, 0.9986], ["Ga", 0.6666, 0.8355, 0.9967], ["Ga", 0.4994, 0.9985, 0.0022], ["Ga", 0.6583, 0.3228, 0.0032], ["Ga", 0.8363, 0.6713, 0.9992], ["Ga", 0.8317, 0.1654, 0.9985], ["N", 0.1626, 0.6642, 0.0127], ["N", 0.3347, 0.0009, 0.0159], ["N", 0.1686, 0.1684, 0.0141], ["N", 0.3355, 0.5031, 0.0122], ["N", 0.4996, 0.8316, 0.0128], ["N", 0.4986, 0.3357, 0.015], ["N", 0.6688, 0.6705, 0.012], ["N", 0.8314, 0.9996, 0.0126], ["N", 0.6674, 0.1622, 0.015], ["N", 0.8278, 0.4978, 0.0124], ["N", 0.9984, 0.8354, 0.0145], ["N", 0.0004, 0.3338, 0.0122], ["Ga", 0.1665, 0.6626, 0.0538], ["Ga", 0.3363, 0.0028, 0.0555], ["Ga", 0.1665, 0.1674, 0.0535], ["Ga", 0.334, 0.5, 0.0524], ["Ga", 0.5008, 0.8325, 0.0527], ["Ga", 0.5001, 0.3351, 0.0541], ["Ga", 0.6663, 0.6676, 0.0522], ["Ga", 0.8317, 0.9997, 0.0525], ["Ga", 0.668, 0.1661, 0.0541], ["Ga", 0.8329, 0.5001, 0.0529], ["Ga", 0.9963, 0.8336, 0.0547], ["Ga", 0.9998, 0.3325, 0.0524], ["N", 0.0, 0.5, 0.0666], ["N", 0.1667, 0.8333, 0.0666], ["N", 0.0, 0.0, 0.0666], ["N", 0.1667, 0.3333, 0.0666], ["N", 0.3333, 0.6667, 0.0666], ["N", 0.3333, 0.1667, 0.0666], ["N", 0.5, 0.5, 0.0666], ["N", 0.6667, 0.8333, 0.0666], ["N", 0.5, 0.0, 0.0666], ["N", 0.6667, 0.3333, 0.0666], ["N", 0.8333, 0.6667, 0.0666], ["N", 0.8333, 0.1667, 0.0666], ["Ga", 0.0, 0.5, 0.1068], ["Ga", 0.1667, 0.8333, 0.1068], ["Ga", 0.0, 0.0, 0.1068], ["Ga", 0.1667, 0.3333, 0.1068], ["Ga", 0.3333, 0.6667, 0.1068], ["Ga", 0.3333, 0.1667, 0.1068], ["Ga", 0.5, 0.5, 0.1068], ["Ga", 0.6667, 0.8333, 0.1068], ["Ga", 0.5, 0.0, 0.1068], ["Ga", 0.6667, 0.3333, 0.1068], ["Ga", 0.8333, 0.6667, 0.1068], ["Ga", 0.8333, 0.1667, 0.1068], ["N", 0.1667, 0.6667, 0.12], ["N", 0.3333, 1.0, 0.12], ["N", 0.1667, 0.1667, 0.12], ["N", 0.3333, 0.5, 0.12], ["N", 0.5, 0.8333, 0.12], ["N", 0.5, 0.3333, 0.12], ["N", 0.6667, 0.6667, 0.12], ["N", 0.8333, 1.0, 0.12], ["N", 0.6667, 0.1667, 0.12], ["N", 0.8333, 0.5, 0.12], ["N", 0.0, 0.8333, 0.12], ["N", 1.0, 0.3333, 0.12], ["Ga", 0.1667, 0.6667, 0.1602], ["Ga", 0.3333, 1.0, 0.1602], ["Ga", 0.1667, 0.1667, 0.1602], ["Ga", 0.3333, 0.5, 0.1602], ["Ga", 0.5, 0.8333, 0.1602], ["Ga", 0.5, 0.3333, 0.1602], ["Ga", 0.6667, 0.6667, 0.1602], ["Ga", 0.8333, 1.0, 0.1602], ["Ga", 0.6667, 0.1667, 0.1602], ["Ga", 0.8333, 0.5, 0.1602], ["Ga", 0.0, 0.8333, 0.1602], ["Ga", 1.0, 0.3333, 0.1602], ["N", 0.0, 0.5, 0.1734], ["N", 0.1667, 0.8333, 0.1734], ["N", 0.0, 0.0, 0.1734], ["N", 0.1667, 0.3333, 0.1734], ["N", 0.3333, 0.6667, 0.1734], ["N", 0.3333, 0.1667, 0.1734], ["N", 0.5, 0.5, 0.1734], ["N", 0.6667, 0.8333, 0.1734], ["N", 0.5, 0.0, 0.1734], ["N", 0.6667, 0.3333, 0.1734], ["N", 0.8333, 0.6667, 0.1734], ["N", 0.8333, 0.1667, 0.1734], ["Ga", 0.0, 0.5, 0.2136], ["Ga", 0.1667, 0.8333, 0.2136], ["Ga", 0.0, 0.0, 0.2136], ["Ga", 0.1667, 0.3333, 0.2136], ["Ga", 0.3333, 0.6667, 0.2136], ["Ga", 0.3333, 0.1667, 0.2136], ["Ga", 0.5, 0.5, 0.2136], ["Ga", 0.6667, 0.8333, 0.2136], ["Ga", 0.5, 0.0, 0.2136], ["Ga", 0.6667, 0.3333, 0.2136], ["Ga", 0.8333, 0.6667, 0.2136], ["Ga", 0.8333, 0.1667, 0.2136], ["N", 0.1667, 0.6667, 0.2268], ["N", 0.3333, 1.0, 0.2268], ["N", 0.1667, 0.1667, 0.2268], ["N", 0.3333, 0.5, 0.2268], ["N", 0.5, 0.8333, 0.2268], ["N", 0.5, 0.3333, 0.2268], ["N", 0.6667, 0.6667, 0.2268], ["N", 0.8333, 1.0, 0.2268], ["N", 0.6667, 0.1667, 0.2268], ["N", 0.8333, 0.5, 0.2268], ["N", 0.0, 0.8333, 0.2268], ["N", 1.0, 0.3333, 0.2268], ["H", 0.3333, 1.0, 0.2477], ["H", 0.1667, 0.1667, 0.2477], ["H", 0.3333, 0.5, 0.2477], ["H", 0.5, 0.8333, 0.2477], ["H", 0.6667, 0.6667, 0.2477], ["H", 0.6667, 0.1667, 0.2477], ["H", 0.8333, 0.5, 0.2477], ["H", 0.0, 0.8333, 0.2477], ["H", 1.0, 0.3333, 0.2477], ["O", 0.1185, 0.3379, 0.8422], ["La", 0.7865, 0.4548, 0.7674], ["La", 0.456, 0.6255, 0.9298], ["La", 0.6364, 0.0214, 0.9317], ["La", 0.6242, 0.0792, 0.6353], ["B", 0.7652, 0.851, 0.7479], ["O", 0.9093, 0.5141, 0.858], ["La", 0.3005, 0.4209, 0.6861], ["O", 0.1449, 0.6936, 0.9029], ["O", 0.5075, 0.0695, 0.8596], ["O", 0.9648, 0.1087, 0.9133], ["La", 0.9882, 0.1317, 0.64], ["La", 0.7092, 0.4811, 0.941], ["O", 0.3594, 0.1509, 0.9661], ["O", 0.7223, 0.8843, 0.7719], ["O", 0.6394, 0.2843, 0.6126], ["O", 0.2237, 0.9245, 0.8307], ["O", 0.2385, 0.1279, 0.8853], ["O", 0.1598, 0.3154, 0.6173], ["O", 0.5589, 0.8456, 0.9006], ["La", 0.412, 0.3546, 0.7557], ["O", 0.3765, 0.2759, 0.8005], ["O", 0.2413, 0.6771, 0.7554], ["O", 0.1589, 0.5308, 0.6766], ["O", 0.1764, 0.3234, 0.962], ["O", 0.8511, 0.2053, 0.6145], ["O", 0.8128, 0.1541, 0.6703], ["O", 0.1397, 0.2012, 0.7565], ["O", 0.1103, 0.1982, 0.6816], ["O", 0.0391, 0.5352, 0.6173], ["La", 0.4652, 0.1079, 0.7101], ["O", 0.5563, 0.9582, 0.7293], ["O", 0.9849, 0.5033, 0.9605], ["B", 0.4849, 0.1502, 0.9566], ["O", 0.014, 0.007, 0.9638], ["O", 0.6477, 0.5346, 0.752], ["B", 0.8555, 0.4273, 0.8806], ["O", 0.9129, 0.3456, 0.8878], ["O", 0.2463, 0.4616, 0.9066], ["O", 0.5715, 0.6691, 0.844], ["O", 0.4853, 0.5065, 0.6162], ["O", 0.3221, 0.6835, 0.9609], ["O", 0.2333, 0.9399, 0.7205], ["La", 0.6225, 0.7177, 0.6401], ["La", 0.1232, 0.4139, 0.7633], ["La", 0.1992, 0.1502, 0.9342], ["O", 0.5214, 0.4993, 0.9613], ["O", 0.9144, 0.845, 0.8801], ["La", 0.973, 0.7757, 0.6422], ["O", 0.87, 0.6887, 0.9617], ["O", 0.4646, 0.9313, 0.7973], ["O", 0.615, 0.2747, 0.9668], ["O", 0.3283, 0.5, 0.7296], ["O", 0.8205, 0.5286, 0.6671], ["O", 0.3536, 0.2461, 0.7127], ["La", 0.7499, 0.624, 0.7068], ["O", 0.0668, 0.0114, 0.8289], ["O", 0.495, 0.1547, 0.9272], ["La", 0.4883, 0.2294, 0.884], ["O", 0.1545, 0.7873, 0.6692], ["La", 0.211, 0.7396, 0.8006], ["La", 0.8628, 0.8623, 0.9295], ["O", 0.111, 0.9068, 0.9251], ["La", 0.0022, 0.1111, 0.8661], ["La", 0.7224, 0.6165, 0.8656], ["La", 0.145, 0.739, 0.9463], ["La", 0.9382, 0.4081, 0.6561], ["La", 0.0146, 0.3336, 0.9343], ["O", 0.9053, 0.213, 0.7798], ["O", 0.5252, 0.8466, 0.6636], ["La", 0.1465, 0.7023, 0.7134], ["O", 0.5503, 0.5386, 0.6778], ["O", 0.531, 0.389, 0.8507], ["La", 0.4553, 0.1386, 0.8174], ["O", 0.8226, 0.1702, 0.9611], ["O", 0.071, 0.8679, 0.7926], ["La", 0.8885, 0.3071, 0.8261], ["O", 0.6881, 0.265, 0.8031], ["O", 0.7822, 0.6397, 0.6148], ["O", 0.9975, 0.9675, 0.6141], ["O", 0.6631, 0.6215, 0.9113], ["La", 0.4631, 0.71, 0.7562], ["O", 0.0133, 0.5038, 0.7942], ["O", 0.4779, 0.0157, 0.9652], ["La", 0.1629, 0.5385, 0.8723], ["La", 0.6567, 0.0803, 0.7707], ["La", 0.7023, 0.9514, 0.6952], ["La", 0.119, 0.0636, 0.7167], ["La", 0.596, 0.3992, 0.6454], ["O", 0.5974, 0.2417, 0.7483], ["La", 0.2701, 0.7366, 0.639], ["O", 0.1552, 0.8243, 0.6134], ["O", 0.7441, 0.4206, 0.8949], ["O", 0.31, 0.6975, 0.8407], ["La", 0.3742, 0.448, 0.8294], ["O", 0.6674, 0.7711, 0.7282], ["O", 0.4349, 0.9216, 0.6099], ["B", 0.1186, 0.934, 0.817], ["O", 0.8111, 0.0675, 0.8378], ["O", 0.5477, 0.1915, 0.667], ["O", 0.6832, 0.8965, 0.6116], ["O", 0.9031, 0.9085, 0.7415], ["La", 0.9707, 0.0409, 0.7869], ["O", 0.9178, 0.5695, 0.7286], ["O", 0.8204, 0.8311, 0.6729], ["La", 0.1378, 0.8816, 0.8791], ["O", 0.3413, 0.5147, 0.7858], ["O", 0.6578, 0.8434, 0.9586], ["La", 0.5532, 0.8724, 0.8504]]}, "definitions": "The barrier for holes is the channel's valence edge less the insulator's, and that for electrons is the insulator's conduction edge less the channel's. By our own rule, the glass's valence edge passes over one filled level for every 20 anions, which in oxides usually puts it 0.2 to 0.7 eV under the highest, and with nitrogen can put it further. Its conduction edge passes over up to as many empty levels that are spread over fewer than ten atoms.", "run_times": ["r²SCAN and HSE06 on the channel's crystal (4 atoms): 11 s on 16 vCPUs (Intel Xeon).", "melt, quench and vibrations of the glass with PET-MAD, 6 runs (95 atoms): 831 to 1,087 s each on 4 vCPUs (Intel Xeon).", "r²SCAN relaxation of the glass in the DFT code, 6 runs (95 atoms): 222 to 723 s each on 16 vCPUs (AMD EPYC, Intel Xeon).", "levels of the glass in the DFT code, once with HSE06 and twice with dielectric-dependent PBE0, 6 runs (95 atoms): 248 to 465 s each on 16 vCPUs (AMD EPYC, Intel Xeon).", "melt and quench of the insulator on the channel with PET-MAD, 10 runs (277 atoms): 621 to 2,368 s each on 16 vCPUs (AMD EPYC, Intel Xeon).", "r²SCAN relaxation of the stack in the DFT code, 10 runs (367 atoms): 546 to 1,194 s each on 16 vCPUs (AMD EPYC, Intel Xeon)."]}